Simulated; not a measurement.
{"formula": "Ta2Cr3Ga", "space_group": "R-3m", "property": "plasma frequency and Fermi velocity", "method": {"name": "r²SCAN", "program": "The DFT code and BoltzTraP2 26.3.1", "known_error": "In our tests on 28 metals, its plasma frequencies missed the measured ones by 13% in the median and were mostly too high, most of all in the magnets Fe and FeSn, at 1.7 and 2.6 times the measured."}, "notes": ["BoltzTraP2 interpolated the bands from 670 irreducible k-points. The sums over the Fermi surface are at 300 K, without spin–orbit coupling. The plasma frequency is Drude's, unscreened. All electrons are taken to have one mean free path λ, which isn't calculated. Correlations that make electrons heavier are left out.", "The remaining notes are on the crystal's structure and ground state.", "r²SCAN puts the magnetic metals Cr, Fe and Co too low in energy beside many of their compounds, so one that has been made can seem unstable, most of all where that element is among its competing phases."], "structure": {"cell": {"a": 4.817, "c": 12.466}, "sites": [["Ta", "6c", 0, 0, 0.3779], ["Cr", "9d", 0.5, 0, 0.5], ["Ga", "3a", 0, 0, 0]], "relaxed_in": "r²SCAN", "starting_structure": "a calculated one from the Alexandria database"}, "values": {"plasma_frequency_eV": 4.31, "rms_fermi_velocity_1e5_m_per_s": 4.1, "resistivity_times_mean_free_path_1e-16_ohm_m2": 11.3, "lowest_plasma_frequency_eV": 4.24, "highest_plasma_frequency_eV": 4.35, "resistivity_times_mean_free_path_along_best_axis_1e-16_ohm_m2": 10.8, "resistivity_times_mean_free_path_along_worst_axis_1e-16_ohm_m2": 12.4}, "ground_state": {"method": "r²SCAN", "program": "dft", "energy_above_hull_meV_per_atom": 88, "magnetic_order": "none"}, "notes_on_the_results": {"notes": ["The plasma frequency is 4.35 eV in the ab plane and 4.24 along c, with a root mean square of 4.31. On their own k-mesh, these sums have 0.59 states per eV and atom at the Fermi level.", "The resistivity times λ is 10.8 × 10⁻¹⁶ Ω m² in the ab plane and 12.4 along c, with a harmonic mean of 11.3."]}, "run_times": {"this_property": ["r²SCAN single point with band energies, 4 runs (6 atoms, 8×8×8 k-mesh): from 12 s (bands at 111 k-points) to 23 s (bands at 320 k-points) on 4 vCPUs (AMD EPYC), summing to 74 s.", "r²SCAN single point with band energies (6 atoms, 8×8×8 k-mesh, bands at 670 k-points): 11 s on 16 vCPUs (AMD EPYC).", "BoltzTraP2, band interpolation and Boltzmann transport, 3 runs (6 atoms, 5 bands): from 3 s (111 irreducible k-points) to 5 s (670 irreducible k-points) on 4 vCPUs (AMD EPYC), summing to 12 s.", "Together these used 8.7 vCPU-minutes."]}}